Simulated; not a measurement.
{"formula": "C12H12N10O10S2Zn", "space_group": "P-1", "property": "Bader charges", "method": {"name": "r²SCAN+rVV10, with Bader's analysis of the density", "program": "our DFT code", "known_error": "In our tests on over 100 crystals, our DFT code's and VASP's mean charges of an element differed by 0.01 e in the median, and by about 0.3 e at most, in perchlorates, where our DFT code's match a calculation with all the electrons."}, "notes": ["Sites are numbered by element in the order of the structure's list, and are given only where an element's atoms differ by 0.05 e or more.", "A Bader charge is not an oxidation state: in a salt it's usually smaller, and in an alloy it also counts how the atoms share the space.", "Our own script averages the atoms' charges, and gives any maximum of the density on a bond between two like atoms of a non-metal or metalloid to those atoms.", "The remaining notes are on the crystal's structure and ground state.", "The gap in r²SCAN+rVV10 is typically 20 to 30% too narrow, by our tests."], "values": {"mean_charges_e": {"Zn": 1.38, "C": 0.61, "O": -0.89, "N": -0.93, "H": 0.17, "S": 3.71}, "charges_of_unlike_sites_e": {"C1": 0.45, "C2": 0.32, "C3": 0.47, "C4": 1.09, "C5": 1.07, "C6": 0.3, "O1": -0.64, "O2": -0.54, "O3": -0.57, "O4": -1.34, "O5": -1.36, "N1": -1.3, "N2": -1.29, "N3": -1.47, "N4": 0.88, "N5": -1.48, "H1": 0.14, "H2": 0.11, "H3": 0.16, "H4": 0.2, "H5": 0.2, "H6": 0.22}, "mean_basin_volumes_Å3": {"Zn": 9.1, "C": 10.1, "O": 16.4, "N": 11.0, "H": 5.2, "S": 4.5}}, "structure": {"cell": {"a": 6.534, "b": 8.744, "c": 9.95, "alpha": 64.37, "beta": 77.02, "gamma": 82.52}, "sites": [["Zn", "1a", 0, 0, 0], ["C", "2i", 0.0341, 0.3672, 0.7294], ["C", "2i", 0.1604, 0.5018, 0.6577], ["C", "2i", 0.163, 1.0003, 0.6709], ["C", "2i", 0.2664, 0.7831, 0.8574], ["C", "2i", 0.2701, 0.3131, 0.8686], ["C", "2i", 0.2847, 0.9034, 0.6057], ["O", "2i", 0.2851, 0.9183, 0.0902], ["O", "2i", 0.3224, 0.0732, 0.2052], ["O", "2i", 0.3487, 0.7985, 0.3193], ["O", "2i", 0.3911, 0.3513, 0.4344], ["O", "2i", 0.4047, 0.4773, 0.1538], ["N", "2i", 0.1048, 0.2512, 0.859], ["N", "2i", 0.1526, 0.9243, 0.8263], ["N", "2i", 0.3106, 0.4666, 0.7474], ["N", "2i", 0.319, 0.9314, 0.2064], ["N", "2i", 0.352, 0.7649, 0.7263], ["H", "2i", 0.1042, 0.6551, 0.3008], ["H", "2i", 0.0844, 0.1208, 0.6159], ["H", "2i", 0.1649, 0.6148, 0.5534], ["H", "2i", 0.2956, 0.6934, 0.9674], ["H", "2i", 0.3303, 0.9152, 0.4904], ["H", "2i", 0.3626, 0.2546, 0.9567], ["S", "2i", 0.4985, 0.5971, 0.717]], "relaxed_in": "r²SCAN+rVV10", "starting_structure": "a measured one from the Crystallography Open Database"}, "ground_state": {"method": "r²SCAN+rVV10", "program": "our DFT code", "energy_above_hull_meV_per_atom": 444, "magnetic_order": "none"}, "notes_on_the_results": {"notes": ["The basins leave out 5% of the cell, where the density is under 0.001 electrons per bohr³."]}, "run_times": {"this_property": ["Our DFT code, r²SCAN+rVV10 single point with Bader charges (47 atoms, 80 k-points): 37 s on 16 vCPUs (AMD EPYC)."]}}